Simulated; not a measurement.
{"formula": "CuMnVS4", "space_group": "Imma", "property": "lattice thermal conductivity", "of": {"temperature_K": 600}, "method": {"name": "the phonons' Boltzmann equation with three-phonon, four-phonon and isotope scattering but none by electrons or spins, and wave-like tunnelling between branches, on forces from r²SCAN", "program": "The DFT code, phono3py 4.13 and FourPhonon 1.3, with our own scripts for the force constants", "known_error": "In our test on six metals, against the lattice's part in published calculations that have the electrons' scattering, three came within 15% and three were about 2 to 4 times too high, and four carbides and nitrides that we checked for their high values were 4 to 9 times too high."}, "notes": ["The crystal is taken as perfectly ordered, and any mixing of its elements on one kind of site, as in a solid solution, would usually lower the conductivity, and greatly if their masses differ widely.", "The conductivity is a mean over directions, for the perfect lattice as it is at 0 K, whether or not that survives to this temperature.", "The force constants were fitted to the forces in 100 randomly displaced supercells, without the long-range forces of Born charges, which need a gap.", "The forces are those of the ferromagnetic state that was calculated, at 0 K. Heat that the spins carry is left out, and so is their scattering of phonons. That scattering would lower the lattice's part, above all where the spins are disordered.", "In r²SCAN the crystal has no gap, or one of under 0.1 eV. Heat that electrons carry, which is most of a good metal's, is left out, and so is their scattering of phonons. In our test, InAs, InSb and black phosphorus, whose calculated gaps are under 0.1 eV, came within 13% of their measured conductivities. Cu, TiC and θ-TaN came within 15% of the lattice's part in published calculations that have that scattering, but W was 4 times as high. Al was about 2 to 3.5 times as high as published even without it. TiN, HfN, TaC and NbC, which were checked for their high values, were 4 to 9 times as high as published lattice parts.", "The strongest bonds set the cubic forces' share, which says little of a loosely held atom.", "The carriers' medians are weighted by the heat that each mode carries, and that of the free path needn't be the product of the other two. These medians follow whichever modes still carry the heat, so more scattering can raise them.", "Branches are counted from the lowest at each wavevector.", "The phonons' mesh has 630 wavevectors, and a listed mode's share of the heat is that of all its equivalent wavevectors together. The modes nearest Γ also stand for the longer waves that the mesh misses, so their shares, and those of the lowest frequencies, depend on the mesh.", "Tunnelling between branches is in the conductivity, and is left out of the shares of the heat and of the medians.", "An element's sites are numbered in the order in which the structure lists them.", "The heat capacity and the diffusivity too are the vibrations' alone.", "The supercells' electrons are smeared by 0.2 eV, which weakens any anomaly that comes from the Fermi surface.", "Wavevectors q are in the reciprocal axes of the conventional cell.", "The remaining notes are on the crystal's structure and ground state.", "Without a U, r²SCAN can turn an insulating sulfide or selenide with moments into a metal, as r²SCAN did GaV₄S₈ in our tests, though most such metals had no gap in HSE06 either.", "r²SCAN can give a metal moments that are too large, or that the real one lacks, and can choose the wrong order."], "caution": "Some of these results are doubtful; see the notes after them.", "values": {"conductivity_W_per_m_K": 3.3, "conductivity_by_axis_W_per_m_K": {"a": 3.0, "b": 3.1, "c": 3.6}, "isotopically_pure_conductivity_W_per_m_K": 3.3, "conductivity_in_100_nm_grains_W_per_m_K": 2.1, "conductivity_by_axis_within_one_100_nm_grain_W_per_m_K": {"a": 1.9, "b": 2.1, "c": 2.2}, "frequency_below_which_heat_is_carried_in_100_nm_grains_cm-1": {"50%": 60, "90%": 151}, "percent_of_heat_by_the_lowest_three_branches_in_100_nm_grains": 73, "lattice_thermal_diffusivity_mm2_per_s": 1.4, "isochoric_heat_capacity_MJ_per_m3_K": 2.35, "heat_carriers": {"median_free_path_nm": 49, "median_speed_km_per_s": 3.0, "median_lifetime_ps": 13, "percent_of_heat_capacity_that_carries_half_the_heat": 0.28}, "frequency_below_which_heat_is_carried_cm-1": {"50%": 45, "90%": 114}, "percent_of_heat_by_frequency_cm-1": {"0 to 20": 8, "20 to 40": 34, "40 to 60": 26, "60 to 80": 12, "80 to 100": 7, "100 to 120": 4, "120 to 140": 2, "140 to 160": 2, "160 to 180": 1, "over 180": 4}, "percent_of_heat_by_branch": {"1": 24, "2": 38, "3": 20, "4": 5, "5": 1, "6": 1, "7 to 42": 9}, "modes_that_carry_the_most_heat": [{"branch": 2, "at": "q = (1/9, 0, 0)", "equivalent_wavevectors": 2, "frequency_cm-1": 18, "speed_km_per_s": 3.3, "lifetime_ps": 150, "percent_of_heat": 4.8}, {"branch": 1, "at": "q = (0, 0, 1/5)", "equivalent_wavevectors": 2, "frequency_cm-1": 22, "speed_km_per_s": 3.3, "lifetime_ps": 110, "percent_of_heat": 4.4}, {"branch": 2, "at": "q = (0, 0, 1/5)", "equivalent_wavevectors": 2, "frequency_cm-1": 22, "speed_km_per_s": 3.3, "lifetime_ps": 110, "percent_of_heat": 4.4}, {"branch": 2, "at": "q = (1/9, 1/7, 0)", "equivalent_wavevectors": 4, "frequency_cm-1": 29, "speed_km_per_s": 3.2, "lifetime_ps": 53, "percent_of_heat": 3.2}, {"branch": 2, "at": "q = (0, 1/7, 0)", "equivalent_wavevectors": 2, "frequency_cm-1": 23, "speed_km_per_s": 3.3, "lifetime_ps": 76, "percent_of_heat": 3.1}, {"branch": 3, "at": "q = (0, 1/7, 0)", "equivalent_wavevectors": 2, "frequency_cm-1": 41, "speed_km_per_s": 5.9, "lifetime_ps": 21, "percent_of_heat": 2.8}, {"branch": 3, "at": "q = (1/9, 0, 1/5)", "equivalent_wavevectors": 4, "frequency_cm-1": 52, "speed_km_per_s": 5.8, "lifetime_ps": 14, "percent_of_heat": 2.7}, {"branch": 2, "at": "q = (1/9, 1/7, 1/5)", "equivalent_wavevectors": 8, "frequency_cm-1": 36, "speed_km_per_s": 3.2, "lifetime_ps": 24, "percent_of_heat": 2.6}], "heat_capacity_weighted_anharmonic_linewidth_percent_of_frequency": 4.8, "cubic_forces_at_classical_thermal_displacements_percent_of_harmonic": 28, "four_phonon_percent_of_heat_carrying_phonons_scattering": 12, "tunnelling_percent_of_conductivity": 11}, "structure": {"cell": {"a": 6.812, "b": 7.051, "c": 10}, "sites": [["Cu", "4e", 0, 0.25, 0.6289], ["Mn", "4a", 0, 0, 0], ["V", "4c", 0.25, 0.25, 0.25], ["S", "8h", 0, 0.011, 0.241], ["S", "8i", 0.2371, 0.25, 0.0073]], "relaxed_in": "r²SCAN", "starting_structure": "a calculated one from the Alexandria database"}, "ground_state": {"method": "r²SCAN", "program": "dft", "energy_above_hull_meV_per_atom": 0, "magnetic_order": "ferromagnetic"}, "notes_on_the_results": {"notes": ["Its phonons live so long that scattering by electrons, which is left out, may well dominate. So the conductivity may be several times too high, and fall too fast with temperature.", "The conductivity would be 13% higher without four-phonon scattering, and unchanged in the relaxation-time approximation.", "Our own correction for the longest sound waves, which phono3py's mesh samples poorly, gives 17% of the conductivity.", "The grains' walls are taken to scatter every phonon. The conductivity in grains includes 0.35 W/(m K) of tunnelling, which was calculated again with the walls' scattering added to the modes' widths. The values by axis within one grain include tunnelling.", "Tunnelling isn't calculated again for the mean values without four-phonon scattering and with one isotope of each element, but is held at 0.35 W/(m K).", "By the fitted force constants, the lowest optical mode at Γ is 83 cm⁻¹, with 44% of its kinetic energy on V, 23% on Cu, 20% on S (15% on S1) and 13% on Mn; and the lowest mode of the waves that double the cell, at q = (0, 1/2, 1/2), is 64 cm⁻¹, with 35% of its kinetic energy on Cu, 33% on V and 28% on S (16% on S1 and 12% on S2). A mode can be low because its atoms are heavy, so these shares needn't show which atom is held most loosely. But a separate calculation by frozen waves gave 106 cm⁻¹ for the lowest optical mode at Γ. So at least one of the two calculations is off there, and the conductivity may be too.", "At 600 K its phonons are strongly damped. Heat then also shifts their frequencies, which is left out, and can change the value by a third or more.", "A separate calculation of its harmonic spectrum, by frozen waves, found no imaginary mode at its own wavevectors."]}, "run_times": {"this_property": ["Drawing of randomly displaced supercells: 1 s on 4 vCPUs (AMD EPYC).", "r²SCAN single point, 104 runs (spin-polarised): from 32 s (42 atoms, 24 k-points) to 2.5 min (70 atoms, 36 k-points) on 16 vCPUs, summing to 2.2 h.", "phono3py and FourPhonon, phonon Boltzmann transport with three-phonon scattering and randomly sampled four-phonon processes, after a fit of force constants to given forces (14 atoms, 630 three-phonon q-points): 3.9 min on 16 vCPUs (Intel Xeon).", "Together these used 37 vCPU-hours."]}}